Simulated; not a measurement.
{"fragment": "SiH3Cl", "formula": "SiH3Cl", "face": "NbSi₂(10-12)", "about": "Part of a network of reactions for the thermal atomic layer deposition of NbSi2 on itself. The slab was cut from the crystal at rev-vdW-DF2's lattice (a = 4.810, c = 6.607 Å), and is 7.6 Å thick, with its lowest 52% of atoms held and Si outermost. In rev-vdW-DF2 it had the lowest surface energy, by only 1 to 3%, of 24 endings of 6 low-index faces that aren't polar, each in its smallest cell, at chemical potentials midway between those of the film's equilibria with its two neighbouring solids. In rev-vdW-DF2's tests of this slab with Cl, CO and an adatom, a finer k-mesh than the energies' moved an energy of adsorption by up to 0.006 eV (0.5%), a wider cell (where the site was the same) by 0.01 eV (1.0%), and more held layers by 0.03 eV (2.5%), where the percentages are of those energies' mean size.", "method": "Plane-wave PAW DFT. rev-vdW-DF2 made the structures and vibrations, from starts that learned potentials proposed, and r²SCAN+rVV10, optB88-vdW and RPBE are single points on those structures. optB88-vdW is close kin to rev-vdW-DF2, so their agreement shows little, and RPBE has no dispersion, so it binds large fragments too weakly. A star marks what is adsorbed. Each fragment is alone in its cell on a clean face, where a film that grows is crowded and rough. Energies are electronic, with no zero-point energy unless they say so. The slab is Nb27Si60, with its lowest 45 atoms held, in a cell of 1.53 nm² by 22.5 Å, with a dipole correction. Its k-mesh is 2×2 shifted for structures and 3×3 shifted for energies, which are extrapolated from a Gaussian smearing of 0.2 eV. Each energy had a search for lower electronic states. rev-vdW-DF2's also tested for a magnet, and the other methods have spin only where it found one. Free molecules and solids were relaxed in rev-vdW-DF2 too, in cells and meshes of their own, and each method has one cutoff for them and the slab. Atoms count as bonded within 1.22 times the sum of their covalent radii plus 0.1 Å, and hollows of different stacking aren't told apart. Wavenumbers are with the slab held still, so by the reduced mass the stretch of a bond to one of its atoms is too low, by up to about half where that atom is much the lighter.", "search": "The learned potential PET-MAD relaxed 40 starts, which were made by bringing the free molecule down onto the face, and as that could put its centre on the slab, 24 more that were docked. It then tried 16 changes to the lowest. Another learned potential relaxed 96 more starts. DFT relaxed 4 of the proposed structures.", "known_errors": ["Against 9 binding energies of H, O and small molecules on Ru, Rh and Ir, derived from measurements, the mean absolute error was 0.33 eV (29% of the mean size) in rev-vdW-DF2, 0.49 (43%) in r²SCAN+rVV10, 0.33 (29%) in optB88-vdW and 0.29 (25%) in RPBE. In rev-vdW-DF2, all of them were too strong. RPBE's error is mostly that of NH₃ and two alkanes, which it binds too weakly or not at all. In rev-vdW-DF2, 7 differences between them of over 0.2 eV (0.61 on average) were 25% off, and 100% had the right sign. So rev-vdW-DF2 missed our pass mark (0.2 eV and 25%, with differences under 50% off and 85% right in sign). Trends between faces are barely tested. No measured case had a halogen, a precursor or a large ligand, or was on Mo or a compound.", "A random 75 early fragments were searched again, about three times as hard and from another seed. In rev-vdW-DF2 that found a state over 0.1 eV lower (3% of a mean formation energy) in 6 of them, by at most 0.8 eV. The larger ones among them had had about 50 to 65 starts on PET-MAD, where later ones have 112."], "first_starts_that_became_something_else_on_PET-MAD": {"SiH2Cl* + H*": 1}, "adsorption_energy_eV": {"reaction": "SiH3Cl(g) → SiH3Cl*", "rev-vdW-DF2": -1.0, "r²SCAN+rVV10": -1.03, "optB88-vdW": -0.84, "RPBE": -0.22, "range": "0.81 eV, 105% of their mean size (0.19 eV without RPBE)", "signs": "agree"}, "formation_energy_eV": {"reaction": "SiH4(g) + HCl(g) → SiH3Cl* + H2(g)", "rev-vdW-DF2": -1.76, "r²SCAN+rVV10": -1.82, "optB88-vdW": -1.63, "RPBE": -0.9, "range": "0.92 eV, 60% of their mean size (0.19 eV without RPBE)", "signs": "agree"}, "desorption": {"about": "Whole, by detailed balance with an ideal gas, assuming that every collision sticks with no barrier, on 15 sites a nm². It may react sooner. The adsorbate's atoms vibrate harmonically on a rigid slab, with imaginary modes and those under 50 cm⁻¹ raised to that, which understates the entropy of what is loosely bound.", "°C": [200, 300, 400], "rev-vdW-DF2_zero_point_change_on_adsorbing_eV": -0.02, "free_energy_of_adsorption_at_10_Pa_eV": {"rev-vdW-DF2": [0.21, 0.46, 0.71], "r²SCAN+rVV10": [0.18, 0.43, 0.68], "optB88-vdW": [0.37, 0.62, 0.87]}, "log10_rate_constant_per_s": {"rev-vdW-DF2": [6.2, 8.0, 9.2], "r²SCAN+rVV10": [5.9, 7.7, 9.0], "optB88-vdW": [7.9, 9.4, 10.4], "range": [2.0, 1.7, 1.4]}, "unbound_at_this_structure_or_too_weakly_bound_for_a_rate_in": ["RPBE"]}, "in_rev-vdW-DF2": {"bonded": "Si to 2 Nb and 1 Si; H to 1 Nb (×2)", "bonds_to_the_slab_Å": {"Si1–Si(s)": [2.63], "Si1–Nb(s)": [2.7, 2.75], "H2–Nb(s)": [1.9], "H3–Nb(s)": [1.93]}, "own_bonds_Å": {"Si1–H2": 1.7, "Si1–H3": 1.66, "Si1–H4": 1.49, "Si1–Cl5": 2.13}, "bader_charge_e": -0.58, "bader_charges_e": {"Si1": 1.9, "H2": -0.54, "H3": -0.58, "H4": -0.62, "Cl5": -0.74}, "work_function_eV": {"clean": 4.98, "with_it": 5.04}, "d_band_centre_of_the_bonded_atoms_when_clean_eV": 0.62, "largest_move_of_a_slab_atom_Å": 0.15, "wavenumbers_cm-1": "58 70 152 188 241 440 465 524 707 744 1061 1268 1390 1438 2128", "poses_and_their_eV_above_it_on_the_structures_mesh": [["Si to 2 Nb and 1 Si; H to 1 Nb (×2)", 0.0], ["Si to 2 Nb and 1 Si; H to 1 Nb (×2)", 0.05]], "structure_Å": "Si1 0.00 0.00 1.32; H2 -0.68 1.47 0.80; H3 0.87 -1.41 1.27; H4 0.84 0.63 2.39; Cl5 -1.66 -0.68 2.47; Nb(s) -0.36 1.21 -1.06; Nb(s) 1.00 -1.64 -0.64; Si(s) 2.12 0.79 -0.02"}, "doubts": ["Some of these results are doubtful; see the notes after them."], "notes_on_the_results": {"doubts": ["In DFT 1 of its 4 starts didn't stay whole, and the lowest of those became SiH2Cl* + H*, so this minimum may be a high and short-lived one, whose energy is no guide to how strongly the face binds it."]}, "run_times": ["a search for a fragment's poses with the learned potential PET-MAD (92 atoms): 336 s on 16 vCPUs (AMD EPYC).", "relaxations with a learned potential, and not DFT (92 atoms): 12 s on one shared H100.", "rev-vdW-DF2 relaxation of a slab, 5 runs (87 to 92 atoms): 33 to 128 s each on 16 vCPUs (AMD EPYC).", "rev-vdW-DF2 single point on a slab, with a search for lower electronic states, 3 runs (87 to 92 atoms): 16 to 192 s each on 16 vCPUs (AMD EPYC).", "r²SCAN+rVV10 single point on a slab, with a search for lower electronic states, 2 runs (87 to 92 atoms): 126 to 155 s each on 16 vCPUs (AMD EPYC).", "optB88-vdW single point on a slab, with a search for lower electronic states, 2 runs (87 to 92 atoms): 36 to 56 s each on 16 vCPUs (AMD EPYC).", "RPBE single point on a slab, with a search for lower electronic states, 2 runs (87 to 92 atoms): 31 to 52 s each on 16 vCPUs (AMD EPYC).", "rev-vdW-DF2 force constants of an adsorbate by finite differences in the DFT code (92 atoms): 515 s on 16 vCPUs (AMD EPYC)."]}